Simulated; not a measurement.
{"formula": "AgRhF6", "space_group": "P-1", "property": "relaxed structure and formation energy", "method": {"name": "r²SCAN", "program": "dft", "known_error": "On oxides and halides in our tests, it missed measured formation enthalpies by 0.07 eV per atom and volumes by 1% on average. Its competing phases and elements may have used any of our builds. Put on one zero, their energies agreed within 0.13 meV per atom in nine of ten, but about one magnetic run in fifty ended in another state."}, "notes": ["The hull is built from a list of measured and predicted phases of these elements, in the same method. Most of those were relaxed by a learned potential and then loosely by DFT, which in a few left the potential's cell as it was.", "In our tests the cohesive energies of 22 transition metals missed by 0.4 eV per atom on average, and a compound carries its elements' errors in proportion.", "A label such as F1 counts that element's sites, in the structure's order.", "The formation energy is relative to fcc Ag, fcc Rh and F₂ molecules.", "The calculation leaves out spin–orbit coupling, which is strong on Rh, and can change or remove the moments, and with them the order and any gap.", "r²SCAN can choose the wrong magnetic order, or give one to a crystal that really has none."], "caution": "Some of these results are doubtful; see the notes after them.", "values": {"formation_energy_eV_per_atom": -1.589, "energy_above_hull_meV_per_atom": 0, "cohesive_energy_eV_per_atom": 3.29, "band_gap_eV": 0.11, "gap_is_direct": false, "least_direct_gap_eV": 0.17, "density_g_per_cm3": 5.01, "volume_Å3_per_atom": 13.45, "magnetic_order": "ferromagnetic", "kind_of_order_is_decided_in_this_method": true, "net_moment_μB_per_formula_unit": 2.0, "dimensions_of_bonding": 3, "is_polar": false, "nearest_neighbours_Å": {"Rh–F": 1.88, "Ag–F": 2.15}, "neighbours": {"Ag": "6 F (2 at 2.15, 2 at 2.20 and 2 at 2.40 Å) [AgF₆ octahedron, uneven bonds, angles 85 to 95°]", "Rh": "6 F (2 at 1.88, 2 at 1.90 and 2 at 1.93 Å) [RhF₆ octahedron]", "F1": "1 Rh at 1.88 Å and 1 Ag at 2.40 Å (Rh–F–Ag 134°)", "F2": "1 Rh at 1.90 Å and 1 Ag at 2.20 Å (Rh–F–Ag 134°)", "F3": "1 Rh at 1.93 Å and 1 Ag at 2.15 Å (Rh–F–Ag 129°)"}, "shortest_distances_of_other_pairs_Å": {"Ag–Rh": 3.68}, "lowest_mixture_of_other_formulas": [{"formula": "AgRhF7", "space_group": "Pnma", "share_of_atoms": 0.562, "formation_energy_eV_per_atom": -1.49, "structure_is_by_analogy": true}, {"formula": "RhF3", "space_group": "R-3c", "share_of_atoms": 0.25, "formation_energy_eV_per_atom": -1.811, "structure_is_from": "the Materials Project"}, {"formula": "AgF2", "space_group": "Pbca", "share_of_atoms": 0.188, "formation_energy_eV_per_atom": -1.328, "structure_is_from": "the Materials Project"}], "energy_above_that_mixture_meV_per_atom": -49}, "structure": {"cell": {"a": 4.986, "b": 5.034, "c": 5.551, "alpha": 113.66, "beta": 91.44, "gamma": 118.79}, "sites": [["Ag", "1a", 0, 0, 0], ["Rh", "1f", 0.5, 0, 0.5], ["F", "2i", 0.1222, 0.5741, 0.2775], ["F", "2i", 0.2677, 0.1524, 0.7212], ["F", "2i", 0.4355, 0.1728, 0.2641]], "relaxed_in": "r²SCAN", "before_relaxation": {"source": "a calculated one from the Alexandria database", "space_group": "C2/m", "cell": {"a": 8.041, "b": 6.243, "c": 5.236, "beta": 115.07}, "sites": [["Ag", "2a", 0, 0, 0], ["Rh", "2d", 0, 0.5, 0.5], ["F", "4i", 0.2525, 0, 0.4653], ["F", "8j", 0.0765, 0.2838, 0.79]]}}, "notes_on_the_results": {"notes": ["DFT reaches this structure both by itself and after a learned potential has taken the relaxation's first steps. No distortion of lower symmetry was looked for, except any that an order of spins or orbitals brings, so the crystal may be unstable against one.", "The crystal's relaxation began in space group C2/m with 8 atoms in the primitive cell, and didn't keep that symmetry.", "Through its 6 F, Ag shares corners with 6 Rh. Through its 6 F, Rh shares corners with 6 Ag.", "Another structure of this formula, one from Alexandria in space group R-3, lies 4 meV per atom above the crystal, which counts as a tie, and has nearly the same volume.", "The band gap is indirect, from a point near k = (0.36, 0.06, 0.27) to a point near k = (0.11, 0.12, −0.55). Both edges of the gap belong to the minority spin. The least direct gap within one spin lies at a point near k = (0.13, 0.13, −0.56). Here k is in the reciprocal axes of the conventional cell.", "Without a U, the gap in r²SCAN of a compound with moments on an open d shell can be several times too narrow."]}, "run_times": {"relaxation_and_ground_state": ["The learned potential PET-MAD, first guess at the structure, which DFT may not use (8 atoms): 20 s on 4 vCPUs (AMD EPYC).", "r²SCAN single point, 16 runs (8 atoms): from 8 s (252 k-points, light settings) to 15 s (288 k-points, spin-polarised, light settings) on 4 vCPUs (AMD EPYC), summing to 3.5 min.", "r²SCAN single point, 31 runs (spin-polarised): from 6 s (16 atoms, 126 k-points, light settings) to 95 s (32 atoms, 256 k-points) on 16 vCPUs, summing to 9.9 min.", "r²SCAN relaxation, 17 runs (spin-polarised): from 6 s (8 atoms, 120 k-points, 2 steps) to 2.2 min (32 atoms, 100 k-points, 14 steps) on 16 vCPUs, summing to 9.7 min.", "r²SCAN single point with band energies, 3 runs (8 atoms, 432 k-points, spin-polarised): from 14 s (bands at 45 k-points) to 21 s (bands at 604 k-points) on 16 vCPUs (AMD EPYC), summing to 53 s.", "Together these used 5.7 vCPU-hours."]}}